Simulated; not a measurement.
{"formula": "ZrZn12", "space_group": "I4/mmm", "property": "electric field gradients and quadrupole couplings", "method": {"name": "r²SCAN", "program": "dft", "known_error": "In our tests on 74 crystals, 83 quadrupole couplings of various elements lay typically 10% from the measured ones, and within 25% four times in five, though small ones can be far off."}, "notes": ["The gradients are for atoms at rest. Vzz is the tensor's principal value of largest size. A coupling is the size of eQVzz/h, for the isotope's tabulated quadrupole moment Q (Stone, IAEA, INDC(NDS)-0833, 2021). A site's number counts its element's sites in the structure's order."], "caution": "Some of these results are doubtful; see the notes after them.", "values": {"sites": {"Zr": {"Vzz_1e21_V_per_m2": null}, "Zn1": {"Vzz_1e21_V_per_m2": -1.52, "asymmetry": 0.83, "Vzz_axis": "at 35° to its shortest bond (to Zn)", "isotope": "67Zn", "quadrupole_coupling_size_MHz": 4.48, "highest_NQR_line_MHz": 1.22}, "Zn2": {"Vzz_1e21_V_per_m2": 3.98, "asymmetry": 0.84, "Vzz_axis": "along c", "isotope": "67Zn", "quadrupole_coupling_size_MHz": 11.8, "highest_NQR_line_MHz": 3.19}, "Zn3": {"Vzz_1e21_V_per_m2": 1.88, "asymmetry": 0.0, "Vzz_axis": "at right angles to c", "isotope": "67Zn", "quadrupole_coupling_size_MHz": 5.56, "highest_NQR_line_MHz": 1.67}}}, "structure": {"cell": {"a": 8.578, "c": 5.145}, "sites": [["Zr", "2a", 0, 0, 0], ["Zn", "8f", 0.25, 0.25, 0.25], ["Zn", "8i", 0.352, 0, 0], ["Zn", "8j", 0.2872, 0.5, 0]], "relaxed_in": "r²SCAN", "starting_structure": "a calculated one, made by putting other elements into a structure from the Materials Project or the Crystallography Open Database and relaxing it with the learned potential PET-OMat"}, "ground_state": {"method": "r²SCAN", "program": "dft", "energy_above_hull_meV_per_atom": 0, "magnetic_order": "none"}, "notes_on_the_results": {"notes": ["In 10²¹ V/m², Vzz comes out as −0.07 (asymmetry 0.00) at Zr. That isn't given as a value, since it changes much with the k-points.", "Where the asymmetry is near 1, Vzz's sign and axis say little."]}, "run_times": {"this_property": ["r²SCAN single point with electric field gradients (13 atoms, 1,215 k-points): 12 s on 16 vCPUs (AMD EPYC).", "r²SCAN single point with electric field gradients (13 atoms, 500 k-points): 24 s on 4 vCPUs (AMD EPYC).", "Together these used 4.8 vCPU-minutes."]}}